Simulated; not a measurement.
{"material": "amorphous Zn₄₂Ga₂₉Ge₂₉ oxide", "nominal_atomic_percent": {"Ga": 11.91, "Ge": 11.91, "O": 58.93, "Zn": 17.25}, "how_its_cells_were_made": "The learned potential PET-MAD-S 1.6 cooled 6 melts of about 101 atoms (starting temperature 3200 to 3900 K) at 71 to 86 K/ps, with its pressure corrected to DFT's, to 45% of their starting temperature, and then to 300 K in a few ps. VASP, in r²SCAN+rVV10 without spin, then relaxed each glass's atoms and volume at 0 K. Springs kept the hot anions from pairing. So fast a quench leaves more disorder than a real glass has, and the composition may really crystallise or unmix.", "cell": "Number 5 of 6. One cell's values scatter about the glass's.", "atoms_in_the_cell": {"Ga": 12, "Ge": 12, "O": 60, "Zn": 18}, "structure": {"method": "A learned potential's quench, last relaxed in r²SCAN+rVV10 by our DFT code.", "cubic_cell_side_angstrom": 10.629, "positions_angstrom": {"Ga": [[7.95, 0.06, 2.89], [8.75, 7.69, 5.9], [2.32, 4.0, 1.69], [0.05, 9.06, 3.85], [10.05, 10.55, 10.11], [6.41, 1.02, 5.98], [2.39, 6.06, 9.66], [1.25, 1.54, 5.2], [2.22, 8.81, 8.92], [7.65, 5.23, 3.31], [5.6, 4.06, 5.87], [7.8, 7.91, 2.14]], "Ge": [[3.09, 3.08, 9.4], [2.9, 9.34, 5.73], [0.33, 2.21, 8.11], [2.31, 4.54, 4.81], [2.28, 7.13, 3.48], [8.43, 7.81, 9.47], [7.3, 5.39, 7.36], [7.24, 2.63, 1.2], [5.2, 7.43, 9.77], [1.35, 0.8, 2.01], [9.16, 0.75, 5.8], [4.71, 0.48, 8.71]], "O": [[7.94, 1.22, 7.01], [1.89, 8.6, 7.01], [0.79, 4.9, 5.65], [9.81, 3.63, 7.83], [0.8, 0.34, 3.65], [2.98, 0.17, 1.71], [9.11, 9.24, 2.86], [5.19, 2.2, 5.36], [7.65, 0.67, 4.62], [3.7, 7.49, 2.53], [1.2, 6.2, 8.25], [2.82, 6.38, 5.05], [7.24, 3.07, 10.16], [5.88, 1.88, 2.06], [7.13, 8.33, 5.42], [9.87, 6.89, 10.07], [6.71, 9.56, 2.15], [1.6, 5.24, 0.49], [2.2, 7.81, 10.52], [4.49, 8.65, 5.61], [0.83, 7.72, 2.56], [9.72, 1.55, 9.34], [3.73, 4.29, 6.05], [8.53, 5.77, 6.18], [3.81, 7.3, 8.59], [1.02, 2.57, 1.98], [10.01, 2.08, 4.94], [9.04, 8.09, 7.73], [10.57, 0.76, 7.01], [6.34, 4.32, 4.26], [5.55, 10.57, 7.25], [4.9, 8.79, 0.15], [2.36, 2.82, 4.33], [7.44, 7.36, 0.35], [1.46, 2.49, 9.46], [5.76, 5.96, 6.71], [3.91, 4.39, 2.65], [5.66, 0.7, 10.15], [8.53, 1.64, 1.97], [6.87, 3.68, 7.23], [9.21, 4.26, 3.88], [3.24, 10.31, 8.97], [8.87, 6.5, 2.67], [0.54, 9.53, 9.1], [7.29, 4.33, 1.7], [1.61, 5.29, 3.19], [1.57, 2.57, 6.83], [0.25, 10.51, 1.07], [2.76, 0.43, 5.75], [10.39, 7.41, 5.04], [3.49, 2.91, 0.46], [6.52, 7.97, 8.69], [8.45, 9.56, 10.06], [3.4, 4.69, 8.87], [5.19, 5.9, 10.62], [4.2, 2.16, 8.31], [9.7, 9.7, 5.49], [2.01, 8.78, 4.31], [6.36, 6.76, 2.94], [7.99, 5.73, 8.92]], "Zn": [[3.47, 2.22, 6.41], [5.99, 8.58, 6.95], [3.27, 8.9, 1.2], [3.86, 5.85, 7.26], [10.53, 9.4, 7.33], [8.11, 2.46, 8.57], [5.59, 7.84, 4.27], [0.49, 7.06, 0.82], [6.63, 9.77, 0.22], [10.14, 5.41, 8.75], [10.37, 5.88, 3.71], [1.1, 6.73, 6.4], [4.85, 5.94, 1.96], [5.1, 3.07, 3.38], [9.71, 4.02, 5.82], [7.11, 5.28, 0.01], [4.4, 1.24, 0.97], [9.91, 2.73, 2.99]]}}, "density": {"method": "The volume that VASP's r²SCAN+rVV10 gave after the learned potential's quench.", "known_error": "It was 4% from the measured density (root mean square) in 45 oxide glasses and dense films.", "g_per_cm3": 5.32}, "thermal_conductivity": {"method": "Calculated by the harmonic theory of Allen and Feldman, in r²SCAN+rVV10 without spin, by our plane-wave PAW DFT code. That relaxed the cell's atoms again at its volume, to 0.003 eV/Å, and found its force constants by perturbation theory, at 500 eV and Γ. They were interpolated to 4×4×4 wavevectors, with the long-ranged forces of the Born charges. A mode's diffusivity sums its couplings to the others by the heat flux, and we gave that sum's delta function a Gaussian's standard deviation of 1 meV, which is four spacings of the lower half of the modes. The modes have Bose–Einstein statistics, and the structure is frozen at every temperature. Anharmonicity, the long free paths of sound waves, any electrons' heat and a film's interfaces are left out.", "known_error": "It usually reads low, and it failed its check on films. For about 55 bulk oxide glasses at room temperature, it gave a median 0.8 of the measured value, and 0.65 to 1.1 for eight in ten. About a quarter of those were measured as diffusivities, which we multiplied by our own heat capacities. For 19 oxide and nitride films the median was 0.8 too, but that range was 0.5 to 1.6, and it predicted the changes between one laboratory's films no better than assuming none. In–Zn and In–Ga–Zn oxides read 0.45 to 0.75, and no oxide of Hf or Zr could be checked. Other temperatures are nearly unchecked, and the cold values can be much lower still, as Si₃N₄'s was at 100 K.", "at_300_k_w_per_m_k": 0.829, "along_x_y_and_z_at_300_k_w_per_m_k": [0.823, 0.867, 0.796], "by_temperature_w_per_m_k": {"100 K": 0.468, "150 K": 0.617, "200 K": 0.715, "250 K": 0.782, "300 K": 0.829, "400 K": 0.886, "500 K": 0.918, "600 K": 0.937}}, "dielectric_response": {"method": "Perturbation theory in r²SCAN+rVV10 by our DFT code, on a shifted 2×2×2 mesh, with the ions' part from the harmonic modes at Γ. One soft mode can dominate that part in a cell.", "known_error": "These weren't themselves checked against measurements. In 356 oxide cells both constants were a median 2% above those of a method in VASP, whose static constant erred by about 25% against measured oxides. That one was 1.6 to 1.8 times too high for five of nine films with much La or Zr, and only 0.4 to 0.6 of the four highest measured constants, those of Nb₂O₅, SrTa₂O₆, LaLuO₃ and a bismuth borate.", "electronic_dielectric_constant": 3.68, "static_dielectric_constant": 11.5, "mean_born_charges_e": {"Ga": 3.04, "Ge": 3.43, "O": -1.95, "Zn": 2.19}}, "run_times": ["r²SCAN+rVV10 relaxation, perturbation theory with a field and Allen–Feldman sums in our DFT code (102 atoms): 571 s on 16 vCPUs (AMD EPYC)."]}